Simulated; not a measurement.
{"formula": "Ti4V3Cr5", "space_group": "Amm2", "property": "orbital make-up of the electronic states", "method": {"name": "r²SCAN, with Löwdin's projections of the states", "program": "our DFT code", "known_error": "In our tests on 61 crystals, our DFT code and VASP agreed within 0.05 eV on a centre and 1 point on a share nine times in ten, but another choice of orbitals often changes a share by 10 to 60% of itself, and typically moves a centre by 0.1 eV, or by 0.3 for an early metal's d and 0.7 for a metal's p."}, "notes": ["Our DFT code projects the states on free atoms' orbitals, made orthogonal by Löwdin's method, and our own script averages over energy, so counts and shares are approximate.", "A shell's centre is the mean energy of the middle 80% of its filled states, over all its element's atoms, and its marks are the means around their 10% and 90% points. Its count includes its share of the bonds, so a formally empty shell has one too.", "Energies are from the Fermi level, and states are counted down to −17 eV. A shell may have gaps between its marks, so its centre is a mean and needn't be a level. Weight in a distant band can pull a mark far out, and the centre too.", "Densities of states are of both spins, and are converged to about 5%, except beside narrow peaks and in dips. Those at the Fermi level are averaged over about 0.1 eV, so beside a steep edge they take in its tail.", "The rest of the states lies in shells that aren't named, such as most elements' outer s, or in no orbital, as between the atoms. Most metals' empty p shells aren't projected on, so their neighbours' counts and shares take in part of that weight.", "The remaining notes are on the crystal's structure and ground state.", "r²SCAN puts the magnetic metals Cr, Fe and Co too low in energy beside many of their compounds, so one that has been made can seem unstable, most of all where that element is among its competing phases."], "caution": "The crystal's structure or ground state is in some doubt; see the notes after the results.", "structure": {"cell": {"a": 7.986, "b": 4.87, "c": 8.55}, "sites": [["Ti", "4c", 0.1916, 0, 0], ["Ti", "4c", 0.316, 0, 0.3321], ["V", "2a", 0, 0, 0.4927], ["V", "4c", 0.2534, 0, 0.6676], ["Cr", "2b", 0.5, 0, 0.8385], ["Cr", "4d", 0, 0.2444, 0.2502], ["Cr", "4e", 0.5, 0.2428, 0.0804]], "relaxed_in": "r²SCAN", "starting_structure": "a guess, made by putting other elements into another crystal's structure, and relaxing or resizing it with learned potentials"}, "values": {"filled_shells": {"Ti 3d": {"electrons_per_atom": 2.8, "centre_eV": -1.1, "lower_mark_eV": -2.9, "upper_mark_eV": -0.2}, "V 3d": {"electrons_per_atom": 4.0, "centre_eV": -1.33, "lower_mark_eV": -3.0, "upper_mark_eV": -0.3}, "Cr 3d": {"electrons_per_atom": 5.3, "centre_eV": -1.53, "lower_mark_eV": -3.0, "upper_mark_eV": -0.4}}, "states_at_the_fermi_level_per_eV_per_atom": 1.0, "mean_states_per_eV_per_atom_in_ranges_from_the_fermi_level": {"−1.5 to 0 eV": 1.77, "−0.3 to 0 eV": 1.64, "0 to 0.3 eV": 0.61, "0 to 1.5 eV": 0.94}, "shares_at_the_fermi_level_percent": {"Ti 3d": 33, "Cr 3d": 29, "V 3d": 21, "the rest": 17}, "states_at_the_fermi_level_per_eV_per_atom_of_its_element": {"Ti 3d": 1.01, "V 3d": 0.84, "Cr 3d": 0.7}}, "ground_state": {"method": "r²SCAN", "program": "our DFT code", "energy_above_hull_meV_per_atom": 87, "magnetic_order": "antiferromagnetic", "kind_of_order_is_decided_in_this_method": false}, "notes_on_the_results": {"notes": ["Within 1.5 eV of the Fermi level the density of states, per eV and atom and averaged over about 0.1 eV, is highest (2.13) at −0.65 eV. It stays above half of that from −1.83 to −0.03 eV, which reaches beyond those 1.5 eV. Within 1.5 eV of the Fermi level it is lowest (0.50) at +0.25 eV.", "The remaining notes are on the crystal's structure and ground state.", "The magnetic order is undecided, since the lowest states are too close to rank with confidence. DFT often gives a metal weak moments that the real one lacks, so this one's may not be real."]}, "run_times": {"this_property": ["Our DFT code, r²SCAN single point with density of states (12 atoms, 405 k-points, 2,304-point k-mesh for the density of states, spin-polarised): 5.5 min on 16 vCPUs (AMD EPYC)."]}}